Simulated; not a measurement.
{"series": "Core levels of the products of the adsorption of the compounds MMe3 on bare Mo(110)", "what_changes": "the central atom M", "about": "These values are gathered from the members' own records, and the series may have further members that aren't given here. A pair of members is compared in the methods that have both. The methods disagree on it if two put it in opposite orders, each by more than any stated margin, and it's otherwise too close to tell if one is within that margin. Signs are counted likewise. A percentage is null where the mean size is within the margin. Agreement between methods doesn't show that they're right.", "quantities": [{"quantity": "shift of the named atom's line from the free molecule's, in eV", "methods_and_checks": ["Plane-wave PAW DFT in VASP 6.6.1, as the difference of total energies with and without a core hole, corrected on a surface for the hole's periodic images. Each functional takes the same structure, which r²SCAN+rVV10 in our DFT code relaxed, mostly from a learned potential's proposal. Each element's binding energies are tied to one measured line, so the functionals' agreement on their size shows little, and it's their changes between members that test them. The runs have a frozen core, and on our test molecules r²SCAN's 2p shifts of Al, Si, P and S were on average 6 to 7% larger than all-electron PySCF's, by up to 0.6 eV, and some metals' were off by as large a share or more. A small shift whose initial- and final-state parts nearly cancel can be off by a larger one. A member with unlike atoms of an element gives the sort that its note names. Unless the quantity names an element, that atom can be of another element from one member to the next, as the one that binds comes first. Outside metals each face has its own zero, its vacuum level, so a change of binding energy between faces includes that of their potentials, and spectra wouldn't show it as it stands. Members can differ in their site and coverage, and their own records have the known errors."], "members": [{"member": "GaMe3", "note": "2p3/2 of Ga in CH3Ga, bonded to C, and to 4 Mo of the surface; counted from free GaMe3's Ga bonded to 3 C; its sort is unchecked against measurements", "r²SCAN": -2.73, "RPBE": -2.72, "PBEsol": -2.48}, {"member": "InMe3", "note": "3d5/2 of In in CH3In, bonded to C, and to 4 Mo of the surface; counted from free InMe3's In bonded to 3 C; its sort is unchecked against measurements", "r²SCAN": -2.43, "RPBE": -2.45, "PBEsol": -2.24}], "agreement": {"margin": 0.1, "all methods": {"on_each_member's_sign": {"agree": 2, "disagree": 0}, "on_each_pair's_order": {"agree": 1, "disagree": 0}}, "RPBE against r²SCAN": {"on_each_member's_sign": {"agree": 2, "disagree": 0}, "on_each_pair's_order": {"agree": 1, "disagree": 0}, "mean_difference": -0.005, "mean_absolute_difference_as_percent_of_the_mean_size": 0.6, "mean_absolute_difference_in_changes_between_members_as_percent_of_their_mean_size": 10.0}, "PBEsol against r²SCAN": {"on_each_member's_sign": {"agree": 2, "disagree": 0}, "on_each_pair's_order": {"agree": 1, "disagree": 0}, "mean_difference": 0.22, "mean_absolute_difference_as_percent_of_the_mean_size": 8.5, "mean_absolute_difference_in_changes_between_members_as_percent_of_their_mean_size": 20.0}}}, {"quantity": "C 1s binding energy from the Fermi level, in eV", "methods_and_checks": ["Plane-wave PAW DFT in VASP 6.6.1, as the difference of total energies with and without a core hole, corrected on a surface for the hole's periodic images. Each functional takes the same structure, which r²SCAN+rVV10 in our DFT code relaxed, mostly from a learned potential's proposal. Each element's binding energies are tied to one measured line, so the functionals' agreement on their size shows little, and it's their changes between members that test them. The runs have a frozen core, and on our test molecules r²SCAN's 2p shifts of Al, Si, P and S were on average 6 to 7% larger than all-electron PySCF's, by up to 0.6 eV, and some metals' were off by as large a share or more. A small shift whose initial- and final-state parts nearly cancel can be off by a larger one. A member with unlike atoms of an element gives the sort that its note names. Unless the quantity names an element, that atom can be of another element from one member to the next, as the one that binds comes first. Outside metals each face has its own zero, its vacuum level, so a change of binding energy between faces includes that of their potentials, and spectra wouldn't show it as it stands. Members can differ in their site and coverage, and their own records have the known errors."], "members": [{"member": "GaMe3", "note": "1s of C in CH3, bonded to 3 H, and to 3 Mo of the surface; its sort is unchecked against measurements", "r²SCAN": 284.12, "RPBE": 284.18, "PBEsol": 284.24}, {"member": "InMe3", "note": "1s of C in CH3, bonded to 3 H, and to 3 Mo of the surface; its sort is unchecked against measurements", "r²SCAN": 284.2, "RPBE": 284.25, "PBEsol": 284.3}], "agreement": {"margin": 0.1, "all methods": {"on_each_member's_sign": {"agree": 2, "disagree": 0}, "on_each_pair's_order": {"agree": 0, "disagree": 0, "too_close_to_tell": 1}}, "RPBE against r²SCAN": {"on_each_member's_sign": {"agree": 2, "disagree": 0}, "on_each_pair's_order": {"agree": 0, "disagree": 0, "too_close_to_tell": 1}, "mean_difference": 0.055, "mean_absolute_difference_as_percent_of_the_mean_size": 0.0, "mean_absolute_difference_in_changes_between_members_as_percent_of_their_mean_size": null}, "PBEsol against r²SCAN": {"on_each_member's_sign": {"agree": 2, "disagree": 0}, "on_each_pair's_order": {"agree": 0, "disagree": 0, "too_close_to_tell": 1}, "mean_difference": 0.11, "mean_absolute_difference_as_percent_of_the_mean_size": 0.0, "mean_absolute_difference_in_changes_between_members_as_percent_of_their_mean_size": null}}}, {"quantity": "shift from the substrate's own line, of a surface atom that the species has changed, in eV", "methods_and_checks": ["Plane-wave PAW DFT in VASP 6.6.1, as the difference of total energies with and without a core hole, corrected on a surface for the hole's periodic images. Each functional takes the same structure, which r²SCAN+rVV10 in our DFT code relaxed, mostly from a learned potential's proposal. Each element's binding energies are tied to one measured line, so the functionals' agreement on their size shows little, and it's their changes between members that test them. The runs have a frozen core, and on our test molecules r²SCAN's 2p shifts of Al, Si, P and S were on average 6 to 7% larger than all-electron PySCF's, by up to 0.6 eV, and some metals' were off by as large a share or more. A small shift whose initial- and final-state parts nearly cancel can be off by a larger one. A member with unlike atoms of an element gives the sort that its note names. Unless the quantity names an element, that atom can be of another element from one member to the next, as the one that binds comes first. Outside metals each face has its own zero, its vacuum level, so a change of binding energy between faces includes that of their potentials, and spectra wouldn't show it as it stands. Members can differ in their site and coverage, and their own records have the known errors."], "members": [{"member": "GaMe3", "note": "3d5/2 of surface Mo bonded to 10 Mo, and to C of the species; its sort is unchecked against measurements", "r²SCAN": -0.15, "RPBE": -0.17, "PBEsol": -0.16}, {"member": "InMe3", "note": "3d5/2 of surface Mo bonded to 10 Mo, and to C of the species; its sort is unchecked against measurements", "r²SCAN": -0.14, "RPBE": -0.17, "PBEsol": -0.16}], "agreement": {"margin": 0.1, "all methods": {"on_each_member's_sign": {"agree": 2, "disagree": 0}, "on_each_pair's_order": {"agree": 0, "disagree": 0, "too_close_to_tell": 1}}, "RPBE against r²SCAN": {"on_each_member's_sign": {"agree": 2, "disagree": 0}, "on_each_pair's_order": {"agree": 0, "disagree": 0, "too_close_to_tell": 1}, "mean_difference": -0.025, "mean_absolute_difference_as_percent_of_the_mean_size": 17.2, "mean_absolute_difference_in_changes_between_members_as_percent_of_their_mean_size": null}, "PBEsol against r²SCAN": {"on_each_member's_sign": {"agree": 2, "disagree": 0}, "on_each_pair's_order": {"agree": 0, "disagree": 0, "too_close_to_tell": 1}, "mean_difference": -0.015, "mean_absolute_difference_as_percent_of_the_mean_size": 10.3, "mean_absolute_difference_in_changes_between_members_as_percent_of_their_mean_size": null}}}]}